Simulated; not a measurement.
{"formula": "C7H9BO3", "space_group": "P2_1/c", "property": "effective masses", "method": {"name": "r²SCAN+rVV10 without spin–orbit coupling or phonons, as the bare bands' conductivity masses, averaged over each edge's carriers at 300 K", "program": "The DFT code and BoltzTraP2 26.3.1"}, "notes": ["A carrier's mass is the harmonic mean over directions.", "The distance to the next band is the least at one k-point, among the states within 0.1 eV of the edge.", "A density-of-states mass gives the effective density of states at 300 K, and can lie under the conductivity mass where a band isn't parabolic.", "Values are capped at 50 mₑ. A heavier mass is only rough, and the interpolation's noise can make it far too light.", "The remaining notes are on the crystal's structure and ground state.", "In a crystal of molecules, the gap in r²SCAN+rVV10 was typically 35 to 45% narrower than by G₀W₀ in our tests."], "caution": "The crystal's structure or ground state is in some doubt; see the notes after the results.", "values": {"electron_mass_mₑ": 3.3, "electron_masses_by_direction_mₑ": {"along b": 1.3, "at 17° from [101]": 11, "along [10−1]": 18}, "electron_density_of_states_mass_mₑ": 5.1, "effective_density_of_conduction_states_at_300_K_per_cm3": 2.9e+20, "conduction_bottom_at": "Γ", "distance_to_the_next_conduction_band_eV": 0.0, "hole_mass_mₑ": 14, "hole_masses_by_direction_mₑ": {"along b": 4.7, "along [101]": "over 50", "at 16° from [10−1]": "over 50"}, "hole_density_of_states_mass_mₑ": 12, "effective_density_of_valence_states_at_300_K_per_cm3": 1e+21, "valence_top_at": "Γ", "distance_to_the_next_valence_band_eV": 0.0}, "structure": {"cell": {"a": 10.546, "b": 4.973, "c": 14.004, "beta": 113.33}, "sites": [["C", "4e", 0.0346, 0.2493, 0.102], ["C", "4e", 0.157, 0.2154, 0.3179], ["C", "4e", 0.1843, 0.0267, 0.2546], ["C", "4e", 0.2225, 0.1912, 0.4253], ["C", "4e", 0.275, 0.6856, 0.7999], ["C", "4e", 0.3132, 0.5199, 0.9727], ["C", "4e", 0.3372, 0.7076, 0.9068], ["H", "4e", -0.0015, 0.2208, 0.0184], ["H", "4e", 0.0535, 0.7461, 0.3756], ["H", "4e", 0.0874, 0.0569, 0.6238], ["H", "4e", 0.0871, 0.119, 0.7842], ["H", "4e", 0.2009, 0.1575, 0.9729], ["H", "4e", 0.2948, 0.6677, 0.2503], ["H", "4e", 0.3788, 0.1665, 0.1301], ["H", "4e", 0.4067, 0.6251, 0.4402], ["H", "4e", 0.4949, 0.6983, 0.7074], ["B", "4e", 0.3858, 0.5531, 0.0926], ["O", "4e", 0.1269, 0.0326, 0.149], ["O", "4e", 0.397, 0.1544, 0.6608], ["O", "4e", 0.4374, 0.7004, 0.6325]], "relaxed_in": "r²SCAN+rVV10", "starting_structure": "a measured one from the Crystallography Open Database"}, "ground_state": {"method": "r²SCAN+rVV10", "program": "dft", "energy_above_hull_meV_per_atom": 189, "magnetic_order": "none"}, "notes_on_the_results": {"notes": ["Holes, whose edge lies at Γ: 4.73 mₑ along b, 150 along [101] and 710 at 16° from [10−1], with a harmonic mean of 13.7. Their density-of-states mass, with all bands and valleys, is 12.1 mₑ. Two bands meet at the edge, to within 5 meV.", "The remaining notes are on the crystal's structure and ground state.", "Its volume ends 9% smaller and its cell's a ends 6% shorter than in the measured structure from which it began. The calculation leaves out thermal and zero-point expansion."], "on_the_method": {"known_error": "We have no test on crystals of molecules or on bands as narrow as its electrons' and holes', whose masses depend strongly on the functional, and whose real carriers often hop as small polarons."}}, "run_times": {"this_property": ["r²SCAN+rVV10 single point with band energies, 6 runs (80 atoms, 18 k-points): from 5 s (bands at 1 k-point) to 3.3 min (bands at 213 k-points) on 16 vCPUs, summing to 11 min.", "BoltzTraP2, band interpolation and Boltzmann transport (80 atoms, 12 bands, 405 irreducible k-points): 5 s on 4 vCPUs (Intel Xeon).", "Together these used 3.0 vCPU-hours."]}}